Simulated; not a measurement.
{"material": "amorphous Zr₇₃La₂₁Ti₆ oxide", "nominal_atomic_percent": {"La": 7.25, "O": 65.46, "Ti": 2.07, "Zr": 25.22}, "how_its_cells_were_made": "The learned potential PET-MAD-S 1.6 cooled 6 melts of about 100 atoms (starting temperature 3800 to 4100 K) at 84 to 260 K/ps, with its pressure corrected to DFT's, to 45% of their starting temperature, and then to 300 K in a few ps. VASP, in r²SCAN+rVV10 without spin, then relaxed each glass's atoms and volume at 0 K. Springs kept the hot anions from pairing. So fast a quench leaves more disorder than a real glass has, and the composition may really crystallise or unmix.", "cells": 6, "density": {"method": "The volume that VASP's r²SCAN+rVV10 gave after the learned potential's quench.", "known_error": "It was 4% from the measured density (root mean square) in 45 oxide glasses and dense films.", "g_per_cm3": 5.53}, "thermal_conductivity": {"method": "Calculated by the harmonic theory of Allen and Feldman, in r²SCAN+rVV10 without spin, by our plane-wave PAW DFT code. That relaxed each cell's atoms again at its volume, to 0.003 eV/Å, and found its force constants by perturbation theory, at 500 eV and Γ. They were interpolated to 4×4×4 wavevectors, with the long-ranged forces of the Born charges. A mode's diffusivity sums its couplings to the others by the heat flux, and we gave that sum's delta function a Gaussian's standard deviation of 1 to 1.1 meV, which is four spacings of the lower half of the modes. The modes have Bose–Einstein statistics, and the structure is frozen at every temperature. Anharmonicity, the long free paths of sound waves, any electrons' heat and a film's interfaces are left out.", "known_error": "It usually reads low, and it failed its check on films. For about 55 bulk oxide glasses at room temperature, it gave a median 0.8 of the measured value, and 0.65 to 1.1 for eight in ten. About a quarter of those were measured as diffusivities, which we multiplied by our own heat capacities. For 19 oxide and nitride films the median was 0.8 too, but that range was 0.5 to 1.6, and it predicted the changes between one laboratory's films no better than assuming none. In–Zn and In–Ga–Zn oxides read 0.45 to 0.75, and no oxide of Hf or Zr could be checked. Other temperatures are nearly unchecked, and the cold values can be much lower still, as Si₃N₄'s was at 100 K.", "numerical_tests": "In tests on three to fourteen oxide cells each, other k-points, a higher cutoff or HSE06 moved the value at 300 K by under 2%. Twice the atoms moved Al₂O₃'s by 2%, and SiO₂'s by −1 ± 8%. VASP's force constants, with our own sum, agreed within 3% in two cells.", "cautions": ["Some of these results are doubtful; see the notes after them."], "at_300_k_w_per_m_k": 0.901, "its_standard_error_over_the_cells": 0.01, "by_cell_at_300_k_w_per_m_k": {"1": 0.845, "2": 0.942, "3": 0.916, "4": 0.901, "5": 0.91, "6": 0.892}, "thermal_diffusivity_at_300_k_mm2_per_s": 0.376, "by_temperature_w_per_m_k": {"100 K": 0.444, "150 K": 0.623, "200 K": 0.751, "250 K": 0.84, "300 K": 0.901, "400 K": 0.976, "500 K": 1.02, "600 K": 1.04}, "notes_on_the_results": {"cautions": ["In cell 5, some interpolated modes away from Γ are imaginary, and are left out."]}}, "minimum_thermal_conductivity": {"method": "Cahill and Pohl's formula, for comparison, with the speeds of sound from Voigt's averages of VASP's r²SCAN+rVV10 elastic constants. For those a learned potential proposed how the ions follow a strain.", "known_error": "For about 75 oxides and nitrides, the value at 300 K was a median 1.0 times the measured one, and 0.7 to 1.6 for eight in ten. Such cells' Young's moduli average about a fifth under the measured ones, so the speeds are probably a tenth low.", "longitudinal_and_transverse_speeds_km_per_s": [5.66, 2.9], "at_300_k_w_per_m_k": 0.99, "at_high_temperature_w_per_m_k": 1.1}, "thermodynamics": {"method": "Our harmonic sums over the same r²SCAN+rVV10 modes of our DFT code, at constant volume.", "known_error": "They weren't checked against measurements. They leave out anharmonicity, expansion, the glass transition and the configurational entropy.", "heat_capacity_j_per_g_k": {"100 K": 0.176, "150 K": 0.271, "200 K": 0.344, "250 K": 0.396, "300 K": 0.433, "400 K": 0.479, "500 K": 0.505, "600 K": 0.52}, "vibrational_entropy_at_300_k_j_per_k_and_mole_of_atoms": 20.1, "zero_point_energy_mev_per_atom": 65.0}, "vibrations": {"method": "Our sums over the same harmonic r²SCAN+rVV10 modes and Allen–Feldman diffusivities of our DFT code, with the cells pooled. A participation ratio is 1 where all atoms share a mode's energy equally.", "known_error": "They weren't checked against measurements. In four cells of various glasses, VASP's wavenumbers agreed within about 5 cm⁻¹ (root mean square). So small a cell describes the lowest band poorly, and overstates a localised mode's participation ratio.", "columns": ["per cent of the modes", "their mean diffusivity in mm²/s", "per cent of the conductivity at 300 K", "their mean participation ratio at Γ", "per cent of the infrared intensity at Γ, by the Born charges of every cell"], "by_wavenumber_per_cm": {"0 to 50": [1.6, 0.985, 5.2, 0.12, 0.2], "50 to 100": [6.6, 0.574, 12.9, 0.22, 0.9], "100 to 150": [9.6, 0.464, 14.9, 0.3, 2.1], "150 to 200": [9.1, 0.405, 12.0, 0.38, 4.7], "200 to 250": [9.1, 0.361, 10.3, 0.42, 7.6], "250 to 300": [9.0, 0.332, 8.9, 0.43, 11.7], "300 to 350": [8.4, 0.309, 7.3, 0.43, 15.7], "350 to 400": [8.1, 0.326, 7.0, 0.4, 15.1], "400 to 450": [7.8, 0.323, 6.2, 0.39, 12.9], "450 to 500": [7.3, 0.293, 4.8, 0.35, 10.2], "500 to 550": [6.6, 0.277, 3.8, 0.32, 7.8], "550 to 600": [4.7, 0.272, 2.5, 0.3, 4.7], "600 to 650": [3.1, 0.239, 1.3, 0.28, 2.3], "650 to 700": [3.3, 0.272, 1.3, 0.28, 1.5], "700 to 750": [3.3, 0.229, 1.0, 0.21, 1.6], "750 to 800": [1.7, 0.2, 0.4, 0.14, 0.7], "800 to 850": [0.5, 0.103, 0.1, 0.05, 0.5]}}, "dielectric_response": {"method": "Perturbation theory in r²SCAN+rVV10 by our DFT code, on a shifted 2×2×2 mesh, with the ions' part from the harmonic modes at Γ. One soft mode can dominate that part in a cell, so these are medians over every cell.", "known_error": "These weren't themselves checked against measurements. In 356 oxide cells both constants were a median 2% above those of a method in VASP, whose static constant erred by about 25% against measured oxides. That one was 1.6 to 1.8 times too high for five of nine films with much La or Zr, and only 0.4 to 0.6 of the four highest measured constants, those of Nb₂O₅, SrTa₂O₆, LaLuO₃ and a bismuth borate.", "electronic_dielectric_constant": 4.55, "static_dielectric_constant": 24.7, "mean_born_charges_e": {"La": 4.31, "O": -2.58, "Ti": 4.6, "Zr": 5.09}}, "notes_on_the_results": {"remarks": ["1 of the 6 melts showed Bragg peaks at first, and ended amorphous only when cooled again, faster."]}, "run_times": ["r²SCAN+rVV10 relaxation, perturbation theory with a field and Allen–Feldman sums in our DFT code, 6 runs (96 to 104 atoms): 467 to 620 s each on 16 vCPUs (AMD EPYC)."]}